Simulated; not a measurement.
{"formula": "PaAgSbN", "space_group": "P4/nmm", "property": "Bader charges", "method": {"name": "r²SCAN, with Bader's analysis of the density", "program": "our DFT code", "known_error": "In our tests on over 100 crystals, our DFT code's and VASP's mean charges of an element differed by 0.01 e in the median, and by about 0.3 e at most, in perchlorates, where our DFT code's match a calculation with all the electrons."}, "notes": ["A Bader charge is not an oxidation state: in a salt it's usually smaller, and in an alloy it also counts how the atoms share the space.", "Our own script averages the atoms' charges, and gives any maximum of the density on a bond between two like atoms of a non-metal or metalloid to those atoms.", "Electrons between the atoms, as in an electride, count as an atom's unless the density has a maximum there.", "The values leave out spin–orbit coupling.", "The remaining notes are on the crystal's structure and ground state.", "Few compounds of Pa have been made, so a missing competing phase is likelier than usual.", "DFT can miss strong correlation in the 5f bands of protactinium, so the real states at the Fermi level may be quite different."], "caution": "The crystal's structure or ground state is in some doubt; see the notes after the results.", "values": {"mean_charges_e": {"Pa": 2.27, "Ag": 0.0, "Sb": -0.71, "N": -1.56}, "mean_basin_volumes_Å3": {"Pa": 18.8, "Ag": 19.1, "Sb": 28.5, "N": 11.9}}, "structure": {"origin_choice": 2, "cell": {"a": 4.01, "c": 9.731}, "sites": [["Pa", "2c", 0.25, 0.25, 0.3811], ["Ag", "2a", 0.75, 0.25, 0], ["Sb", "2c", 0.25, 0.25, 0.7885], ["N", "2b", 0.75, 0.25, 0.5]], "relaxed_in": "r²SCAN", "starting_structure": "a calculated one from the Alexandria database"}, "ground_state": {"method": "r²SCAN", "program": "our DFT code", "energy_above_hull_meV_per_atom": 0, "magnetic_order": "none"}, "notes_on_the_results": {"notes": ["The remaining notes are on the crystal's structure and ground state.", "The ground state's bands, in r²SCAN, touch or overlap only slightly, and that functional can close a real gap.", "Spin–orbit coupling takes the ground state's density of states at the Fermi level from 0.09 to 0.06 per eV per atom."]}, "run_times": {"this_property": ["Our DFT code, r²SCAN single point with Bader charges (8 atoms, 576 k-points): 48 s on 4 vCPUs (Intel Xeon)."]}}